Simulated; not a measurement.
{"formula": "CrSb", "space_group": "P6_3/mmc", "property": "shifts of the vibrations at Γ with pressure", "method": {"name": "harmonic modes at Γ, from force constants by displacements in r²SCAN, in cells with 2% less and more volume, with the shape and atoms relaxed, in the same magnetic order", "program": "The DFT code, with our own scripts for the modes and their slopes", "known_error": "In our only test on a metal, Sb, the slope was nearly twice the measured one, while in 14 insulators without moments, half of 62 measured slopes, all under 10 cm⁻¹ per GPa, were met within 0.4."}, "notes": ["A Grüneisen parameter is −d ln ν/d ln V, and a slope is that times the frequency over the bulk modulus, both at zero pressure and 0 K.", "In our tests, two codes' Grüneisen parameters differed by up to 0.15 for lines above 170 cm⁻¹, and mostly by up to 0.4 for those from 90 to 150, and none under 90 was compared. For a line near 90 cm⁻¹ that pressure softens fast, they were −5.9 and −4.4.", "In our tests on 20 non-magnetic metals in r²SCAN, 1.5 times the k-points along each axis changed the highest line's Grüneisen parameter by 3% or less in 18, and by 10 and 14% in the other two.", "The k-points can move a metal's low modes far: in our tests a denser mesh raised one by half in one metal, and made a large imaginary one real in another.", "The values leave out spin–orbit coupling.", "The remaining notes are on the crystal's structure and ground state.", "r²SCAN can give a metal moments that are too large, or that the real one lacks, and can choose the wrong order.", "r²SCAN's large moments on Cr made several metals' volumes over 5% too large in our tests."], "caution": "Some of these results are doubtful; see the notes after them.", "values": {"highest_mode_slope_cm-1_per_GPa": 4.7, "highest_mode_gruneisen_parameter": 1.46, "least_gruneisen_parameter_of_modes_from_50_cm-1": 1.46, "modes": [{"frequency_cm-1": 113, "symmetry": "B1g", "allowed_in": "neither Raman nor infrared", "gruneisen_parameter": 2.1, "slope_cm-1_per_GPa": 3.1, "kinetic_energy_and_motion": "Sb 100%"}, {"frequency_cm-1": 132, "symmetry": "E2g", "allowed_in": "Raman", "gruneisen_parameter": 1.9, "slope_cm-1_per_GPa": 3.3, "kinetic_energy_and_motion": "Sb 100%"}, {"frequency_cm-1": 192, "symmetry": "A2u", "allowed_in": "infrared", "gruneisen_parameter": 1.57, "slope_cm-1_per_GPa": 4.0, "kinetic_energy_and_motion": "Cr 70%, Sb 30%"}, {"frequency_cm-1": 202, "symmetry": "E2u", "allowed_in": "neither Raman nor infrared", "gruneisen_parameter": 1.84, "slope_cm-1_per_GPa": 4.9, "kinetic_energy_and_motion": "Cr 100%"}, {"frequency_cm-1": 237, "symmetry": "B2u", "allowed_in": "neither Raman nor infrared", "gruneisen_parameter": 1.58, "slope_cm-1_per_GPa": 4.9, "kinetic_energy_and_motion": "Cr 100%"}, {"frequency_cm-1": 243, "symmetry": "E1u", "allowed_in": "infrared", "gruneisen_parameter": 1.46, "slope_cm-1_per_GPa": 4.7, "kinetic_energy_and_motion": "Cr 70%, Sb 30%; stretches Cr–Sb"}], "bulk_modulus_GPa": 76, "percent_change_of_axes_for_1_percent_of_volume": {"a": 0.28, "c": 0.43}}, "structure": {"cell": {"a": 4.171, "c": 5.541}, "sites": [["Cr", "2a", 0, 0, 0], ["Sb", "2c", "1/3", "2/3", 0.25]], "relaxed_in": "r²SCAN", "starting_structure": "a measured one from the Crystallography Open Database"}, "ground_state": {"method": "r²SCAN", "program": "dft", "energy_above_hull_meV_per_atom": 0, "magnetic_order": "antiferromagnetic"}, "notes_on_the_results": {"notes": ["If it's really a metal, free electrons largely hide the infrared lines.", "A separate calculation of its harmonic spectrum, by frozen waves, found no imaginary mode at its own wavevectors.", "The remaining notes are on the crystal's structure and ground state.", "Its volume ends 5% larger than in the measured structure from which it began, which is beyond the usual error."]}, "run_times": {"this_property": ["r²SCAN relaxation in a fixed cell, 5 runs (4 atoms, 3,072 k-points, spin-polarised, 1 step): 11 to 14 s each on 16 vCPUs (AMD EPYC), summing to 67 s.", "r²SCAN finite-difference Γ-point phonons with their ground state, 3 runs (4 atoms, 3,072 k-points, spin-polarised): 3.8 to 4.6 min each on 16 vCPUs (AMD EPYC), summing to 12 min.", "Together these used 3.6 vCPU-hours."]}}